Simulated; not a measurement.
{"formula": "Hg2Cd2ZnTe5", "space_group": "I-4m2", "property": "quasiparticle band gap", "method": {"name": "G₀W₀ from r²SCAN, without phonons or spin–orbit coupling, but for the values that name the coupling", "program": "dft", "known_error": "In our tests on 16 semiconductors with heavy atoms, none an oxide, G₀W₀ from r²SCAN missed the measured band gap by 0.2 eV on average without spin–orbit coupling, and by 0.13 with it."}, "notes": ["For the gap with spin–orbit coupling, each band edge is moved as the coupling moves it in r²SCAN.", "The DFT code gives the quasiparticle levels, and our own scripts extrapolate them in plane waves and k-points and interpolate them onto a denser mesh of k-points.", "The remaining notes are on the crystal's structure and ground state.", "The ground state's two gaps alone don't show whether spin–orbit coupling has inverted the bands."], "values": {"band_gap_eV": 0.89, "gap_type": "direct", "valence_top_at": "Γ", "conduction_bottom_at": "Γ", "least_direct_gap_eV": 0.89, "numerical_error_eV": 0.06, "quasiparticle_weight_at_valence_top": 0.73, "quasiparticle_weight_at_conduction_bottom": 0.75, "gap_between_the_same_states_in_r²SCAN_eV": 0.49, "gap_between_the_same_states_with_bare_exchange_eV": 5.3, "band_gap_with_spin_orbit_eV": 0.65, "least_direct_gap_with_spin_orbit_eV": 0.65}, "structure": {"cell": {"a": 4.536, "c": 32.356}, "sites": [["Hg", "4e", 0, 0, 0.1985], ["Cd", "4e", 0, 0, 0.4046], ["Zn", "2a", 0, 0, 0], ["Te", "2c", 0, 0.5, 0.25], ["Te", "4f", 0, 0.5, 0.0438], ["Te", "4f", 0, 0.5, 0.6467]], "relaxed_in": "r²SCAN+rVV10", "starting_structure": "a calculated one, made by putting other elements into a structure from the Materials Project or the Crystallography Open Database and relaxing it with the learned potential PET-OMat"}, "ground_state": {"method": "r²SCAN+rVV10", "program": "dft", "energy_above_hull_meV_per_atom": 11, "band_gap_eV": 0.46, "band_gap_with_spin_orbit_eV": 0.22, "magnetic_order": "none"}, "notes_on_the_results": {"notes": ["G₀W₀ starts from r²SCAN without rVV10, whose gap on this structure is 0.49 eV.", "On 49 k-points, with the screening and the empty bands cut off at 100 eV, G₀W₀'s gap is an unconverged 0.82 eV. Extrapolating the mesh, from 25 and 49 points, changes that by +0.04 eV. Extrapolating the basis, by runs with harder PAW files and cutoffs of up to 260 eV on a coarser mesh, and by a remainder that is fitted to higher cutoffs in small cells, changes it by +0.03 eV. The numerical error is about ±0.06 eV, mostly from the basis.", "With the coupling, r²SCAN's least direct gap is 0.25 eV. Its bands are taken not to be inverted, since the states on the gap's two sides don't exchange their weights on the elements."]}, "run_times": {"this_property": ["G₀W₀@r²SCAN quasiparticle energies with their ground state, 3 runs (10 atoms): from 28 s (25 k-points, 842 bands, 100 eV screening cutoff) to 66 s (49 k-points, 842 bands, 100 eV screening cutoff) on 16 vCPUs, summing to 2.3 min.", "G₀W₀@r²SCAN quasiparticle energies with their ground state, 2 runs (10 atoms, 2×2×2 k-mesh): 35 s (842 bands, 100 eV screening cutoff) and 62 s (903 bands, 105 eV screening cutoff) on 4 vCPUs (Intel Xeon).", "G₀W₀@r²SCAN quasiparticle energies with their ground state (10 atoms, 2×2×2 k-mesh, 3,259 bands, 260 eV screening cutoff): 94 s on 60 vCPUs (Intel Xeon).", "r²SCAN+rVV10 single point with band energies (10 atoms, 81 k-points, bands at 14 k-points): 14 s on 4 vCPUs (Intel Xeon 6975P-C).", "r²SCAN single point, 2 runs (10 atoms): 9 s (25 k-points) and 17 s (128 k-points) on 4 vCPUs (AMD EPYC).", "r²SCAN single point with band energies, 3 runs (10 atoms): from 14 s (81 k-points, bands at 3 k-points) to 31 s (81 k-points, bands at 53 k-points) on 4 vCPUs, summing to 60 s.", "r²SCAN+SOC single point with band energies (10 atoms, 49 k-points, with a search for the band edges over many further k-points): 54 s on 4 vCPUs (AMD EPYC 9R45).", "r²SCAN+SOC single point with band energies (10 atoms, 49 k-points, bands at 7 k-points): 11 s on 16 vCPUs (AMD EPYC).", "Together these used 2.5 vCPU-hours."]}}